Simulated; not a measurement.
{"formula": "LiCa3FeO6", "space_group": "R-3c", "property": "magnetic ordering temperature, exchange couplings and magnons", "method": {"name": "r²SCAN+U (U = 2.5 eV on Fe) fit to collinear orders' energies, with a classical Monte Carlo", "program": "The DFT code and UppASD 6.0.2", "known_error": "On oxides and fluorides with a U it was mostly too low, and came within a quarter of the measured ordering temperature for 7 of 9 in our first test but only 1 of 11 in a second, where it gave 0.1 to 2 times the measured one, and it was far too high for a ferromagnetic iodide."}, "notes": ["The couplings are from the energies of collinear orders, with the relaxed crystal held. 11 runs were made, in cells of up to 44 atoms. The k-meshes have 18 to 54 points.", "The magnons are from linear spin-wave theory without anisotropy.", "The Curie–Weiss temperature is much rougher than an ordering temperature, and can have the wrong sign where couplings compete.", "A coupling's neighbours are the number of such pairs that an atom of its first site has, on average.", "With the same couplings, quantum spins S would have mean-field and Curie–Weiss temperatures (S + 1)/S times as large as these classical ones.", "With a U the couplings and magnons may still be too strong. Classical spins order too low, which can hide that in the temperature.", "The remaining notes are on the crystal's structure and ground state.", "In our tests on oxides, the gap in r²SCAN with a U missed measured ones by 0.5 eV on average, and was about as often too wide as too narrow.", "r²SCAN+U can choose the wrong magnetic order, or give one to a crystal that really has none."], "structure": {"cell": {"a": 9.033, "c": 10.538}, "sites": [["Li", "6a", 0, 0, 0.25], ["Ca", "18e", 0.3611, 0, 0.25], ["Fe", "6b", 0, 0, 0], ["O", "36f", 0.0256, 0.1785, 0.3964]], "relaxed_in": "r²SCAN+U (U = 2.5 eV on Fe)", "starting_structure": "a guess, made by putting other elements into another crystal's structure, and relaxing or resizing it with learned potentials"}, "values": {"neel_temperature_K": 25, "mean_field_temperature_K": 32, "curie_weiss_temperature_K": -20, "model_keeps_the_order": true, "magnon_bandwidth_meV": 6.7, "fastest_magnon_speed_km_per_s": 2.9, "slowest_magnon_speed_km_per_s": 2.1, "mean_spins_with_what_they_induce_μB": {"Fe": 3.0}, "chief_couplings": [{"pair": "Fe–Fe", "distance_Å": 5.27, "neighbours": 2, "spins": "opposed", "J_meV": -1.77}, {"pair": "Fe–Fe", "distance_Å": 5.5, "neighbours": 6, "spins": "opposed", "J_meV": -0.54}, {"pair": "Fe–Fe", "distance_Å": 6.29, "neighbours": 6, "spins": "parallel", "J_meV": 0.27}, {"pair": "Fe–Fe", "distance_Å": 8.75, "neighbours": 6, "spins": "parallel", "J_meV": -0.01}]}, "ground_state": {"method": "r²SCAN+U", "program": "dft", "energy_above_hull_meV_per_atom": 0, "magnetic_order": "antiferromagnetic"}, "notes_on_the_results": {"notes": ["They are fitted to E = −Σ J e·e over pairs of unit vectors, so a positive J favours parallel spins. There are 4 couplings, out to 8.7 Å, which take in those of longer bonds. The fit misses the energies by 0.01 meV per spin, where those energies span 6.8 meV per spin.", "All of one atom's couplings add up to: Fe +8.35 meV. In such a sum each counts as positive where it favours this order. In the model, parallel spins lie 6.8 meV per spin above this order, with the structure held.", "In the model this order is stable against every small turn, so no spiral, canting or other order lies lower."]}, "run_times": {"this_property": ["r²SCAN+U single point, 2 runs (22 atoms, 54 k-points, spin-polarised): 19 s each on 4 vCPUs (Intel Xeon).", "r²SCAN+U single point, 9 runs (44 atoms, spin-polarised): from 9 s (3×3×3 k-mesh) to 27 s (24 k-points) on 16 vCPUs, summing to 2.7 min.", "UppASD, classical Heisenberg Monte Carlo temperature scan with the model's ground state and spin waves (2 spins and 20 couplings per cell, supercells of some thousands of spins): 22 s on 16 vCPUs (AMD EPYC).", "Together these used 52 vCPU-minutes."]}}